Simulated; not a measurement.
{"formula": "CeCu2Zn3", "space_group": "P6/mmm", "property": "surface energy and work function", "of": {"face": "(1 0 -1 1)", "terminations": ["Zn, with Cu at 0.51 Å beneath it as cut", "Cu, with CeZn2 at 1.02 Å beneath it as cut"]}, "method": {"name": "r²SCAN on a slab", "program": "dft", "known_error": "In our r²SCAN tests on four faces of Fe and Ni, work functions were 0.25 to 1.0 eV too low, and Fe's mean surface energy matched measurement; other magnets' are untested."}, "notes": ["The slab was started in the crystal's magnetic order, and no other was tried at the face.", "Its f electrons can settle in other orbitals than the crystal's, which isn't checked directly. In our tests that moved a metal's surface energy by about 0.1 J/m², and made an oxide's far too high.", "The surface stress is rough: in our test on one face of a metal, it went from 0.8 to 1.9 N/m with the mesh and the thickness.", "The moments are sizes, for each element's outermost atoms, however deep those lie. Each is within a sphere whose radius is about 0.4 of its atom's shortest bond, so a change in that bond at the face changes the value by that alone.", "The slab's two sides differ, so its energy and stress are their means, and any pair of numbers is in the order of the terminations.", "The slab is bare and stoichiometric. A learned potential (PET-OMat) chose its cut and starting positions, from which r²SCAN relaxed it, with its middle held. A reconstruction may have been missed, and no other thickness was tried.", "The remaining notes are on the crystal's structure and ground state.", "r²SCAN leaves the 4f electron of trivalent Ce at the Fermi level, which can make an insulator a metal. A partly filled 4f shell has several states in r²SCAN, and a calculation can end in one that is up to 0.1 eV per atom above the lowest.", "r²SCAN can give a metal moments that are too large, or that the real one lacks, and can choose the wrong order."], "caution": "Some of these results are doubtful; see the notes after them.", "values": {"mean_surface_energy_J_per_m2": 1.4, "work_function_eV": [4.21, 3.76], "mean_tensile_surface_stress_averaged_over_directions_N_per_m": 0.5, "outer_atoms_move_out_from_slab_middle_A": [{"Zn": -0.15}, {"Cu": -0.36}], "moment_within_spheres_of_topmost_atoms_μB": [{"Ce": 0.99}, {"Ce": 1.02}], "their_moment_within_spheres_in_the_crystal_μB": [{"Ce": 0.9}, {"Ce": 0.9}]}, "structure": {"cell": {"a": 5.199, "c": 4.198}, "sites": [["Ce", "1a", 0, 0, 0], ["Cu", "2c", "1/3", "2/3", 0], ["Zn", "3g", 0.5, 0, 0.5]], "relaxed_in": "r²SCAN", "starting_structure": "a measured one from the Crystallography Open Database", "slab": {"atoms": 48, "thickness_A": 12.3, "surface_cell": {"a": 6.68, "b": 9.94, "gamma": 74.6}}}, "ground_state": {"method": "r²SCAN", "program": "dft", "energy_above_hull_meV_per_atom": 0, "magnetic_order": "antiferromagnetic"}, "notes_on_the_results": {"notes": ["Those differ slightly, which adds to the error of any difference between the runs, and can by itself fail a check.", "The cut breaks 18.7 Ce–Zn (3.34 Å), 18.7 Cu–Zn (2.58 Å), 6.2 Ce–Cu (3.00 Å), 6.2 Cu–Cu (3.00 Å) and 6.2 Zn–Zn (2.60 Å) bonds per nm², for the two new faces together.", "Another cut of this face gives 1.38 J/m²."]}, "run_times": {"this_property": ["The learned potential PET-OMat, first guess at the structure, which DFT may not use (12 atoms): 8 s on 4 vCPUs (AMD EPYC).", "The learned potential PET-OMat, screening and relaxations of candidate slabs, 3 runs (at most 96 atoms): from 43 s (1 face) to 5.8 min (12 faces) on 16 vCPUs (AMD EPYC), summing to 7.8 min.", "r²SCAN relaxation in a fixed cell, with its SCF unconverged, 2 runs (spin-polarised, cell with vacuum): 14 min (24 atoms, 63 k-points) and 48 min (36 atoms, 28 k-points, 3 steps) on 16 vCPUs (AMD EPYC).", "r²SCAN relaxation in a fixed cell (24 atoms, 63 k-points, spin-polarised, cell with vacuum, 4 steps): 56 min on 16 vCPUs (AMD EPYC).", "r²SCAN relaxation in a fixed cell (36 atoms, 28 k-points, spin-polarised, cell with vacuum, 4 steps): 68 min on 32 vCPUs (AMD EPYC).", "r²SCAN single point, 2 runs (spin-polarised, cell with vacuum): 52 min (24 atoms, 143 k-points) and 1.9 h (36 atoms, 66 k-points) on 32 vCPUs.", "r²SCAN single point, 2 runs (12 atoms, spin-polarised): 1.9 min (1,144 k-points) and 5.8 min (1,056 k-points) on 16 vCPUs (AMD EPYC).", "r²SCAN single point, with its SCF unconverged (36 atoms, 66 k-points, spin-polarised, cell with vacuum): 63 min on 16 vCPUs (AMD EPYC).", "r²SCAN relaxation in a fixed cell, 2 runs (48 atoms, 24 k-points, spin-polarised, cell with vacuum, 5 steps): 5.5 to 10 min each on 16 vCPUs (AMD EPYC).", "r²SCAN single point, 3 runs (spin-polarised): from 3.0 min (12 atoms, 1,188 k-points) to 8.0 min (48 atoms, 54 k-points, cell with vacuum) on 16 vCPUs (AMD EPYC), summing to 19 min.", "Together these used 185 vCPU-hours.", "These runs were for 4 cuts of its faces together."]}}